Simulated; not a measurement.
{"formula": "Th2Tl", "space_group": "I4/mcm", "property": "surface energy and work function", "of": {"face": "(1 1 0)", "terminations": ["2 Th, with Th at 1.67 Å beneath it as cut", "Th, with 2 Tl at 1.08 Å beneath it as cut"]}, "method": {"name": "r²SCAN on a slab", "program": "dft", "known_error": "In our r²SCAN tests, work functions were 0.2 eV too low on average and up to 0.7 (37 faces of 16 crystals), and five elements' mean surface energies within 21% of measurement; compounds' are untested."}, "notes": ["The surface stress is rough: in our test on one face of a metal, it went from 0.8 to 1.9 N/m with the mesh and the thickness.", "The cut breaks 14.7 Th–Th (3.34 to 3.89 Å) and 11.8 Th–Tl (3.34 Å) bonds per nm², for the two new faces together.", "The slab's two sides differ, so its energy and stress are their means, and any pair of numbers is in the order of the terminations.", "The slab is bare and stoichiometric. A learned potential (PET-OMat) chose its cut and starting positions, from which r²SCAN relaxed it, with its middle held. A reconstruction may have been missed, and no other thickness was tried.", "The values leave out spin–orbit coupling."], "values": {"mean_surface_energy_J_per_m2": 1.25, "work_function_eV": [2.84, 3.13], "mean_tensile_surface_stress_averaged_over_directions_N_per_m": 1.2, "outer_atoms_move_out_from_slab_middle_A": [{"Th": -0.13}, {"Th": -0.35}]}, "structure": {"cell": {"a": 7.789, "c": 6.18}, "sites": [["Th", "8h", 0.1516, 0.6516, 0], ["Tl", "4a", 0, 0, 0.25]], "relaxed_in": "r²SCAN", "starting_structure": "a calculated one from the Materials Project", "slab": {"atoms": 18, "thickness_A": 16.5, "surface_cell": {"a": 6.18, "b": 6.31, "gamma": 60.7}}}, "ground_state": {"method": "r²SCAN", "program": "dft", "energy_above_hull_meV_per_atom": 3, "magnetic_order": "none"}, "notes_on_the_results": {"notes": ["Another cut of this face gives 1.26 J/m², as the mean of its two sides."]}, "run_times": {"this_property": ["The learned potential PET-OMat, first guess at the structure, which DFT may not use (6 atoms): 8 s on 4 vCPUs (AMD EPYC).", "The learned potential PET-OMat, screening and relaxations of candidate slabs, 3 runs (at most 112 atoms): from 42 s (1 face) to 3.1 min (14 faces) on 16 vCPUs (AMD EPYC), summing to 4.5 min.", "r²SCAN relaxation in a fixed cell, 3 runs (cell with vacuum): from 37 s (18 atoms, 36 k-points, 7 steps) to 2.8 min (36 atoms, 24 k-points, 5 steps) on 16 vCPUs (AMD EPYC), summing to 4.2 min.", "r²SCAN relaxation in a fixed cell (18 atoms, 36 k-points, cell with vacuum, 5 steps): 2.4 min on 4 vCPUs (AMD EPYC).", "r²SCAN single point, 5 runs: from 41 s (6 atoms, 1,134 k-points) to 5.7 min (18 atoms, 81 k-points, cell with vacuum) on 4 vCPUs, summing to 14 min.", "r²SCAN single point, 3 runs: from 31 s (18 atoms, 81 k-points, cell with vacuum) to 3.9 min (36 atoms, 54 k-points, cell with vacuum) on 16 vCPUs (AMD EPYC), summing to 5.3 min.", "Together these used 4.8 vCPU-hours.", "These runs were for 4 cuts of its faces together."]}}